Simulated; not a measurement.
{"formula": "SrCaAu2Zn2", "space_group": "P-3m1", "property": "electric field gradients and quadrupole couplings", "method": {"name": "r²SCAN", "program": "dft", "known_error": "These runs use's own PAW data, which differ from the ground state's."}, "notes": ["The gradients are for atoms at rest. Vzz is the tensor's principal value of largest size. A coupling is the size of eQVzz/h, for the isotope's tabulated quadrupole moment Q (Stone, IAEA, INDC(NDS)-0833, 2021).", "Spin–orbit coupling is left out, which can move the gradients at and beside Au. In our tests it moved some heavy elements' by next to nothing, and Bi's in Bi₂Se₃ by over half."], "caution": "Some of these results are doubtful; see the notes after them.", "values": {"sites": {"Sr": {"Vzz_1e21_V_per_m2": -4.32, "asymmetry": 0.0, "isotope": "87Sr", "quadrupole_coupling_size_MHz": 31.9, "highest_NQR_line_MHz": 5.31}, "Ca": {"Vzz_1e21_V_per_m2": -0.68, "asymmetry": 0.0, "isotope": "43Ca", "quadrupole_coupling_size_MHz": 0.675, "highest_NQR_line_MHz": 0.145}, "Au": {"Vzz_1e21_V_per_m2": 23.8, "asymmetry": 0.0, "Vzz_axis": "along c", "isotope": "197Au", "quadrupole_coupling_size_MHz": 315, "highest_NQR_line_MHz": 158}, "Zn": {"Vzz_1e21_V_per_m2": 8.11, "asymmetry": 0.0, "isotope": "67Zn", "quadrupole_coupling_size_MHz": 23.9, "highest_NQR_line_MHz": 7.18}}}, "structure": {"cell": {"a": 4.512, "c": 7.964}, "sites": [["Sr", "1a", 0, 0, 0], ["Ca", "1b", 0, 0, 0.5], ["Au", "2d", "1/3", "2/3", 0.2745], ["Zn", "2d", "1/3", "2/3", 0.7241]], "relaxed_in": "r²SCAN", "starting_structure": "a calculated one from the Alexandria database"}, "ground_state": {"method": "r²SCAN", "program": "dft", "energy_above_hull_meV_per_atom": 9, "magnetic_order": "none"}, "notes_on_the_results": {"notes": ["By Löwdin's projections in the DFT code, Au's d orbitals hold 9.73 electrons, and dxy + dx²−y² − (dxz + dyz)/2 − dz² is −0.02, with z along the axis of Vzz. These counts move charge from anions to cations, so they compare only between sites with like neighbours, and to about 0.03 electron. A positive imbalance makes Vzz more positive, but uneven p orbitals, which aren't counted, often outweigh it.", "The gradient at Au is less sure than the known error says. Those of linear gold(I) were 11 to 38% too small, and those of square-planar gold(III) up to 1.9 mm/s off, most of all where the measured one is near zero.", "At Sr, Ca and Zn, a coarser mesh of k-points may change the gradient by up to a quarter, or by 0.04 × 10²¹ V/m² where it is small."]}, "run_times": {"this_property": ["r²SCAN single point with electric field gradients (6 atoms, 3,564 k-points): 1.8 min on 4 vCPUs (Intel Xeon).", "r²SCAN single point with electric field gradients on a coarser k-mesh as a check (6 atoms, 1,536 k-points): 20 s on 4 vCPUs (Intel Xeon).", "r²SCAN single point (6 atoms, 847 k-points): 21 s on 4 vCPUs (AMD EPYC).", "Together these used 9.9 vCPU-minutes."]}}